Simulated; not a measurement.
{"formula": "Ba2LaAlTe5", "space_group": "Cmc2_1", "property": "surface energy and band edges", "of": {"face": "(0 1 0)", "termination": "LaTe, with Te at 0.33 Å beneath it as cut"}, "method": {"name": "r²SCAN+rVV10 on a slab, with HSE06 for the band edges that are marked so", "program": "dft", "known_error": "In our tests on ten faces, ionisation energies were on average 0.4 eV off in HSE06 and 0.8 in r²SCAN, and up to 1.1 and 1.7 too low (MgO), and seven faces' affinities 0.3 and 0.4 eV off on average, and up to 0.9 and 1.2; the surface energy is untested."}, "notes": ["The band edges are the crystal's own, and leave out the face's states in the gap.", "The cut breaks 6.1 Ba–Te (3.63 to 3.96 Å) and 3.1 La–Te (3.12 Å) bonds per nm², for the two new faces together.", "The slab is bare and stoichiometric. A learned potential (PET-OMat) chose its cut and starting positions, from which r²SCAN+rVV10 relaxed it, with its middle held. A reconstruction may have been missed.", "The remaining notes are on the crystal's structure and ground state.", "The gap in r²SCAN+rVV10 is typically 20 to 30% too narrow, by our tests.", "With spin–orbit coupling a gap in r²SCAN+rVV10 is usually too narrow, so it needn't be nearer the real one than the gap without."], "structure": {"cell": {"a": 4.556, "b": 20.293, "c": 14.33}, "sites": [["Ba", "4a", 0, 0.1202, 0], ["Ba", "4a", 0, 0.1218, 0.3522], ["La", "4a", 0, 0.2001, 0.6579], ["Al", "4a", 0, 0.442, 0.268], ["Te", "4a", 0, 0.0348, 0.6665], ["Te", "4a", 0, 0.299, 0.0056], ["Te", "4a", 0, 0.3159, 0.3202], ["Te", "4a", 0, 0.3533, 0.6757], ["Te", "4a", 0, 0.4977, 0.9256]], "relaxed_in": "r²SCAN+rVV10", "starting_structure": "a calculated one from the Alexandria database", "slab": {"atoms": 54, "thickness_A": 30.4, "surface_cell": {"a": 4.56, "b": 14.33, "gamma": 90.0}}}, "values": {"surface_energy_J_per_m2": 0.49, "ionisation_energy_eV": 5.06, "electron_affinity_eV": 3.73, "ionisation_energy_hse06_eV": 5.25, "electron_affinity_hse06_eV": 3.6, "gap_at_face_eV": 1.03, "filled_surface_states_above_valence_top_eV": 0.3, "tensile_surface_stress_averaged_over_directions_N_per_m": 0.4, "outer_atoms_move_out_from_slab_middle_A": {"La": -0.24, "Te": 0.04}}, "ground_state": {"method": "r²SCAN+rVV10", "program": "dft", "energy_above_hull_meV_per_atom": 14, "magnetic_order": "none"}, "notes_on_the_results": {"notes": ["The values leave out spin–orbit coupling, which takes the crystal's gap from 1.33 to 1.13 eV, and can move both band edges.", "Another cut of this face gives 0.47 J/m²."]}, "run_times": {"this_property": ["The learned potential PET-OMat, first guess at the structure, which DFT may not use (18 atoms): 8 s on 4 vCPUs (Intel Xeon).", "The learned potential PET-OMat, screening and relaxations of candidate slabs, 4 runs (at most 128 atoms): from 52 s (1 face) to 6.1 min (14 faces) on 16 vCPUs, summing to 11 min.", "r²SCAN+rVV10 relaxation in a fixed cell, 8 runs (cell with vacuum): from 57 s (36 atoms, 8 k-points, 6 steps) to 4.7 min (144 atoms, 2 k-points, 7 steps) on 16 vCPUs, summing to 17 min.", "r²SCAN+rVV10 single point, 26 runs: from 9 s (18 atoms, 22 k-points) to 8.3 min (72 atoms, 36 k-points, cell with vacuum) on 16 vCPUs (AMD EPYC), summing to 38 min.", "r²SCAN+rVV10 single point, 2 runs (18 atoms): 32 s (20 k-points) and 42 s (30 k-points) on 4 vCPUs.", "r²SCAN+rVV10 single point with band energies, 4 runs (cell with vacuum): from 2.6 min (54 atoms, 14 k-points, bands at 18 k-points) to 10 min (144 atoms, 2 k-points, bands at 9 k-points) on 16 vCPUs (AMD EPYC), summing to 26 min.", "r²SCAN+rVV10 single point with band energies, 2 runs (18 atoms, bands at 1 k-point): 21 s (10 k-points) and 27 s (24 k-points) on 4 vCPUs.", "HSE06 single point (18 atoms, 24 k-points): 40 s on 32 vCPUs (AMD EPYC).", "HSE06 single point, 4 runs (cell with vacuum): from 2.7 min to 3.3 min (both of those: 90 atoms, 1 k-point) on 16 vCPUs (AMD EPYC), summing to 12 min.", "Together these used 28 vCPU-hours.", "These runs were for 8 cuts of its faces together."]}}